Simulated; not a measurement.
{"formula": "BiIn3Te2", "space_group": "I4/mmm", "property": "phonon-limited electrical resistivity", "method": {"name": "Harmonic phonons and their coupling to the electrons by linear response in PBEsol, with spin–orbit coupling, and then the Boltzmann equation, whose result our own script scales to the converged plasma energy", "program": "dft", "known_error": "In our tests on 16 heavy metals it gave 0.6 to 1.3 times the measured resistivities, and typically 0.85 times."}, "notes": ["The mesh of phonons stands for a supercell 13 Å wide. The electrons' smearing of 0.4 eV, with which the phonons were calculated, can hide a weak charge-density wave. For the sums over the Fermi surface, the phonons and their coupling were interpolated onto a much denser mesh.", "The resistivity that is given without an axis is the inverse of the conductivity's mean over directions, the mean free path is a mean too, and the plasma energy a root mean square.", "In our tests on 19 superconductors, which were without spin–orbit coupling, λ in PBEsol missed the value inferred from experiment by a factor of 1.4 on average.", "It's in PBEsol since we don't run r²SCAN's linear response with spin–orbit coupling."], "caution": "Some of these results are doubtful; see the notes after them.", "structure": {"cell": {"a": 4.398, "c": 18.487}, "sites": [["Bi", "2a", 0, 0, 0], ["In", "2b", 0, 0, 0.5], ["In", "4e", 0, 0, 0.1661], ["Te", "4e", 0, 0, 0.3294]], "relaxed_in": "r²SCAN+rVV10", "starting_structure": "a calculated one from the Alexandria database"}, "values": {"resistivity_300K_microohm_cm": 25, "resistivity_by_axis_300K_microohm_cm": {"a": 22, "c": 36}, "resistivity_rise_300K_percent_per_K": 0.34, "resistivity_77K_microohm_cm": 5.5, "resistivity_of_8nm_wire_along_best_of_three_axes_300K_microohm_cm": 37, "current_weighted_mean_free_path_300K_nm": 7.2, "drude_lifetime_300K_fs": 6.6, "electronic_thermal_conductivity_by_wiedemann_franz_300K_W_per_m_K": 30, "plasma_energy_eV": 5.5, "plasma_energy_by_axis_eV": {"a": 6.0, "c": 4.3}, "root_mean_square_fermi_speed_1e6_m_per_s": 0.96, "states_of_both_spins_at_fermi_level_per_eV_per_atom": 0.37, "electron_phonon_coupling_lambda": 0.6, "transport_electron_phonon_coupling": 0.63, "phonon_energy_below_which_half_of_the_transport_coupling_lies_meV": 8.7, "phonon_energy_below_which_half_of_the_resistivity_at_77K_lies_meV": 7.9}, "ground_state": {"method": "r²SCAN+rVV10", "program": "dft", "energy_above_hull_meV_per_atom": 30, "magnetic_order": "none"}, "notes_on_the_results": {"notes": ["The values aren't for the structure given, but for the one to which it relaxes again in PBEsol without dispersion forces or spin–orbit coupling, where its volume is 1.3% smaller.", "In μΩ cm, the resistivity is 1207 times the transport coupling, λ_tr, over the square of the plasma energy in eV, times 0.99 for how fully 300 K excites the phonons, and times 1.00 for the rest: the current favours the states that scatter least, and the bands change within kT of the Fermi level. The rise with temperature and the value at 77 K are by Ziman's formula, which at 77 K lay 10 to 80% above the full Boltzmann equation in our tests.", "The wire is a square one along a, the best of three directions at right angles, whose walls scatter every electron diffusely. Wires in other directions may differ: in our two tests on cubic metals, they gave up to 7% more in NiAl, and about twice as much in ReO₃.", "The mean free path isn't scaled to the converged plasma energy, and its convergence with the mesh for the Fermi surface wasn't checked. With an eighth of the points on the mesh for the Fermi surface, the resistivity comes out within 1%, and the wire's differs by 1%. The full mesh's density of states is within 3% of the converged one. The phonons' own mesh wasn't refined. The phonons were calculated directly at none of the wavevectors that would double the primitive cell, so an instability there could be missed."]}, "run_times": {"this_property": ["PBEsol single point, 2 runs (6 atoms): 6 s (64 k-points) and 12 s (512 k-points) on 4 vCPUs.", "PBEsol relaxation (6 atoms, 243 k-points, 4 steps): 8 s on 4 vCPUs (Intel Xeon 6975P-C).", "PBEsol relaxation (6 atoms, 512 k-points, 4 steps): 4 s on 16 vCPUs (AMD EPYC).", "PBEsol+SOC DFPT electron–phonon coupling with its ground state, Boltzmann resistivity and Eliashberg equations (6 atoms, 243 k-points, 9-point q-mesh, 4,608-point fine k- and q-mesh): 77 min on 60 vCPUs (Intel Xeon).", "Together these used 77 vCPU-hours."]}}